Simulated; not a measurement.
{"formula": "Cu2FeSbO6", "space_group": "P1", "property": "spontaneous polarisation and its reversal", "method": {"name": "r²SCAN+U (U = 2.5 eV on Fe), with a search for a non-polar structure from which the Berry phase could be followed, at 0 K", "program": "The DFT code, with our own scripts for that search", "known_error": "The error of these figures isn't known, since our tests against measurement counted no such run."}, "notes": ["Of six far references that were found, DFT was given only the one that a learned potential, PET-OMat, chose after relaxing each itself. No value here is the potential's.", "References were sought only in the cell of the crystal's magnetic order. An antipolar order that needs a larger cell wasn't tried, and could lie far lower, even below the crystal.", "The search can miss a real ferroelectric, as in our tests it did NaNO₂, which reverses by turning its groups.", "The values leave out spin–orbit coupling.", "The remaining notes are on the crystal's structure and ground state.", "r²SCAN binds monovalent Cu in oxides too weakly against divalent Cu and the metal, by about 0.1 eV for each Cu atom in our test against measurement. So it makes Cu₂O unstable against CuO and Cu, though the real one is stable.", "r²SCAN+U can choose the wrong magnetic order, or give one to a crystal that really has none."], "caution": "Some of these results are doubtful; see the notes after them.", "values": {"spontaneous_polarisation_μC_per_cm2": null, "switching_barrier_upper_bound_meV_per_atom": null, "polar_well_depth_upper_bound_meV_per_atom": null, "ideal_switching_field_upper_bound_MV_per_cm": null}, "structure": {"cell": {"a": 5.097, "b": 5.168, "c": 5.404, "alpha": 88.09, "beta": 62.31, "gamma": 60.48}, "sites": [["Cu", "1a", 0, 0, 0], ["Cu", "1a", 0.0161, 0.4887, 0.481], ["Fe", "1a", 0.5815, 0.2097, 0.6137], ["Sb", "1a", 0.605, 0.6977, 0.0927], ["O", "1a", 0.0987, 0.5807, 0.788], ["O", "1a", 0.116, 0.7985, 0.2981], ["O", "1a", 0.4602, 0.9393, 0.8294], ["O", "1a", 0.5337, 0.0653, 0.2826], ["O", "1a", 0.7669, 0.4369, 0.3246], ["O", "1a", 0.7759, 0.3124, 0.8121]], "relaxed_in": "r²SCAN+U (U = 2.5 eV on Fe)", "starting_structure": "a calculated one from the Alexandria database"}, "ground_state": {"method": "r²SCAN+U", "program": "dft", "energy_above_hull_meV_per_atom": 88, "magnetic_order": "antiferromagnetic"}, "notes_on_the_results": {"notes": ["This run failed a check, so its figures are only in these notes, as calculated, and aren't given as values. The non-polar structure that was found is so distant that, without a firm path to it, it says little of the polar well.", "No polarisation or barrier is given. The reference is a non-polar structure halfway to the reversed crystal, but it came out with no gap, or one under 0.15 eV, which in a magnet may be a failing of the calculation. Each atom is taken straight to a nearby place of its kind in the reversed copy, so routes on which a group turns far, and most on which layers slide, aren't tried.", "Relaxed with its symmetry held, the reference has space group C2/m, and came out 260 meV per atom above the crystal.", "With its own axes and origin, it has a = 9.167 Å, b = 5.723 Å, c = 5.58 Å and beta = 127.47°, with Cu at 2a (0, 0, 0), Cu at 2d (0, 0.5, 0.5), Fe at 2b (0, 0.5, 0), Sb at 2c (0, 0, 0.5), O at 4i (0.2508, 0, 0.6425) and O at 8j (0.0511, 0.2472, 0.7975).", "This reference did relax, but we give no depth for the polar well where a calculation on its route failed or is in doubt.", "The search found only far references, which take a large shear, or a shift of over 1.2 Å for some atom or 0.56 Å as a root mean square. A real crystal may well not switch by so long a route.", "The remaining notes are on the crystal's structure and ground state.", "The crystal's relaxation began in space group R3 with 10 atoms in the primitive cell, and didn't keep that symmetry.", "Against the structure on which the magnetic orders were first compared, the lowest one's relaxation strains the crystal by up to 3.8% and shifts atoms by up to 0.14 Å.", "The crystal has moments on Cu, which has no U, and in our tests on such compounds the gap in r²SCAN+U was typically a third of HSE06's."]}, "run_times": {"this_property": ["The learned potential PET-OMat, screening of polarisation-switching paths (20 atoms, 6 paths): 36 s on 4 vCPUs (AMD EPYC).", "r²SCAN+U relaxation, 3 runs (20 atoms, spin-polarised): from 42 s (90 k-points, 10 steps) to 1.9 min (392 k-points, 4 steps) on 16 vCPUs, summing to 3.4 min.", "Together these used 57 vCPU-minutes."]}}